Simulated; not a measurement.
{"formula": "Sr2GdWO6", "space_group": "C2/m", "property": "magnetic ground state among collinear orders", "method": {"name": "r²SCAN+U (U = 3 eV on W)", "program": "dft", "known_error": "On oxides and halides with a U in our tests, it told rightly whether a magnet has a net moment or is an antiferromagnet in 158 of 184, missed measured ordered moments by 0.3 μB on average, and gave an order to 10 of 11 that really have none. Its competing phases and elements may have used any of our builds. Put on one zero, their energies agreed within 0.13 meV per atom in nine of ten, but about one magnetic run in fifty ended in another state."}, "notes": ["The moments are spins alone, and a site's is that within a sphere whose radius is about 0.4 of its atom's shortest bond. That holds only a third to three quarters of a 4d or 5d ion's spin.", "The values with spin–orbit coupling rest on a further run, with no atom moved and the spins started along c. All the others leave it out.", "The gap in r²SCAN+U may be too narrow, but a U on Mo or W can also open a gap in a crystal that is really a metal.", "The magnetic orders were compared without spin–orbit coupling, which is strong on W, and can change which is lowest."], "caution": "Some of these results are doubtful; see the notes after them.", "values": {"magnetic_order": "antiferromagnetic", "kind_of_order_is_decided_in_this_method": true, "net_moment_μB_per_formula_unit": 0.0, "site_moments_μB": {"Gd": [6.83, -6.83], "W": [0.43, -0.43]}, "with_spin_orbit": {"sizes_of_spin_moments_μB": {"Gd": 6.8, "W": 0.42}}, "without_it_on_the_same_k_points": {"sizes_of_spin_moments_μB": {"Gd": 6.83, "W": 0.43}}, "list_of_orders": [{"order": "the ground state's order (spins opposed in half of the W–W pairs at 5.82 Å, half at 5.88 Å, all at 5.91 Å, all at 5.93 Å and none of the Gd–W pairs at 4.08 Å)", "energy_meV_per_magnetic_atom": -9.4}, {"order": "spins opposed in half of the W–W pairs at 5.82 Å, half at 5.88 Å, all at 5.91 Å, all at 5.93 Å and all of the Gd–W pairs at 4.08 Å", "energy_meV_per_magnetic_atom": -8.5}, {"order": "spins opposed in half of the W–W pairs at 5.82 Å, half at 5.88 Å, all at 5.91 Å, none at 5.93 Å and half of the Gd–W pairs at 4.08 Å", "energy_meV_per_magnetic_atom": -6.8}, {"order": "spins opposed in all of the W–W pairs at 5.82 Å, all at 5.88 Å, none at 5.91 Å, none at 5.93 Å and none of the Gd–W pairs at 4.08 Å", "energy_meV_per_magnetic_atom": -4.7}, {"order": "Gd opposed to W (spins opposed in none of the W–W pairs at 5.82 Å, none at 5.88 Å, none at 5.91 Å, none at 5.93 Å and all of the Gd–W pairs at 4.08 Å)", "energy_meV_per_magnetic_atom": -4.3}, {"order": "parallel spins", "energy_meV_per_magnetic_atom": 0}]}, "structure": {"cell": {"a": 10.021, "b": 5.911, "c": 5.926, "beta": 125.43}, "sites": [["Sr", "4i", 0.2471, 0, 0.7288], ["Gd", "2a", 0, 0, 0], ["W", "2d", 0, 0.5, 0.5], ["O", "4i", 0.275, 0, 0.1829], ["O", "8j", 0.0527, 0.2619, 0.3187]], "relaxed_in": "r²SCAN+U (U = 3 eV on W)", "starting_structure": "a calculated one from the Alexandria database"}, "ground_state": {"method": "r²SCAN+U", "program": "dft", "energy_above_hull_meV_per_atom": 32}, "notes_on_the_results": {"notes": ["By their coarse meshes of k-points, the list's energies can be several meV off.", "The lowest calculated mixture of competing phases rests on the fitted energy of W, with which that metal's compounds are usually off by 0.1 eV for each of its atoms, and seldom by over 0.3. Alloys and other metal-rich compounds of W are left out in r²SCAN+U, and one of them might lower the mixture.", "W spins are opposed in half of the W–W pairs at 5.82 Å and in half at 5.88 Å. Gd spins are opposed in half of the Gd–Gd pairs at 5.82 Å and in half at 5.88 Å. The spins form alternating (1 1 −1) layers, 4.2 Å apart.", "This is the lowest state found from nine collinear starts. The list's distances and energies, per Gd or W atom, are from rougher runs with fewer k-points, on the structure relaxed from parallel spins. With the full k-points, and relaxed only where that promised a gain, this state lies 9.4 meV per Gd or W atom below parallel spins. Relaxing this order promised next to no gain, so its structure is the one to which the parallel start relaxed. The list leaves out further states, from −4.9 up.", "The electrons with a U may settle in several states, and this is the lowest that a search found in this cell."]}}